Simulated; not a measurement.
{"formula": "Mg8CoAg2", "space_group": "Immm", "property": "electric field gradients and quadrupole couplings", "method": {"name": "r²SCAN", "program": "dft", "known_error": "In our tests on 74 crystals, none a known magnet or with a U, 83 quadrupole couplings lay typically 10% from the measured ones, but small ones can be far off, and in four salts with nearly degenerate d orbitals Fe's Mössbauer splittings were mostly 1.6 to 3 times too large."}, "notes": ["The gradients are for atoms at rest. Vzz is the tensor's principal value of largest size. A coupling is the size of eQVzz/h, for the isotope's tabulated quadrupole moment Q (Stone, IAEA, INDC(NDS)-0833, 2021). A site's number counts its element's sites in the structure's order.", "The gradients are those of the magnetic state, whose order, uneven filling of the orbitals or slight distortion can give a site a gradient or an asymmetry that the structure's symmetry forbids. Where it makes a site's atoms differ, the largest is given. An NQR line leaves out the hyperfine field of that order, which would split it.", "The remaining notes are on the crystal's structure and ground state.", "r²SCAN puts the magnetic metals Cr, Fe and Co too low in energy beside many of their compounds, so one that has been made can seem unstable, most of all where that element is among its competing phases.", "r²SCAN can give a metal moments that are too large, or that the real one lacks, and can choose the wrong order."], "caution": "Some of these results are doubtful; see the notes after them.", "values": {"sites": {"Mg1": {"Vzz_1e21_V_per_m2": 0.57, "asymmetry": 0.77, "isotope": "25Mg", "quadrupole_coupling_size_MHz": 2.73, "highest_NQR_line_MHz": 0.75}, "Mg2": {"Vzz_1e21_V_per_m2": 1.17, "asymmetry": 0.5, "isotope": "25Mg", "quadrupole_coupling_size_MHz": 5.65, "highest_NQR_line_MHz": 1.62}, "Mg3": {"Vzz_1e21_V_per_m2": 0.8, "asymmetry": 0.7, "isotope": "25Mg", "quadrupole_coupling_size_MHz": 3.85, "highest_NQR_line_MHz": 1.07}, "Co": {"Vzz_1e21_V_per_m2": 2.17, "asymmetry": 0.58, "Vzz_axis": "along c", "isotope": "59Co", "quadrupole_coupling_size_MHz": 22.0, "highest_NQR_line_MHz": 4.56}, "Ag": {"Vzz_1e21_V_per_m2": 2.77, "asymmetry": 0.08}}}, "structure": {"cell": {"a": 4.622, "b": 7.678, "c": 12.066}, "sites": [["Mg", "4g", 0, 0.3128, 0], ["Mg", "4i", 0, 0, 0.1357], ["Mg", "8l", 0, 0.2182, 0.3488], ["Co", "2b", 0, 0.5, 0.5], ["Ag", "4j", 0.5, 0, 0.2975]], "relaxed_in": "r²SCAN", "starting_structure": "a calculated one from the Alexandria database"}, "ground_state": {"method": "r²SCAN", "program": "dft", "energy_above_hull_meV_per_atom": 86, "magnetic_order": "antiferromagnetic"}, "notes_on_the_results": {"notes": ["By Löwdin's projections, Co's d orbitals hold 7.95 electrons, and dxy + dx²−y² − (dxz + dyz)/2 − dz² is +0.04, with z along the axis of Vzz. These counts move charge from anions to cations, so they compare only between sites with like neighbours, and to about 0.03 electron. A positive imbalance makes Vzz more positive, but uneven p orbitals, which aren't counted, often outweigh it.", "At Mg1, Mg2, Mg3 and Ag, a coarser mesh of k-points may change the gradient by up to a quarter, or by 0.04 × 10²¹ V/m² where it is small."]}, "run_times": {"this_property": ["r²SCAN single point with electric field gradients, 2 runs (22 atoms, spin-polarised): 98 s (240 k-points) and 2.5 min (504 k-points) on 16 vCPUs (AMD EPYC).", "r²SCAN single point (22 atoms, 240 k-points, spin-polarised): 2.3 min on 16 vCPUs (AMD EPYC).", "Together these used 1.7 vCPU-hours."]}}